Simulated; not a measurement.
{"material": "amorphous HfSiO₄", "defect": "interstitial Al", "method": "These results are calculated by density functional theory, in the hybrid HSE06 unless a key names another functional. The film is modelled by 6 periodic cells, with no surface, which were chosen from 8 for a low energy, a wide gap and few dangling bonds. First the learned potential PET-MAD-S 1.6 quenched them from the melt at about 70 K/ps, with springs to keep hot anions from pairing. r²SCAN then aged each by keeping whichever of over 100 local disturbances lowered it, and r²SCAN+rVV10 relaxed it to zero stress. Plain r²SCAN then relaxed its atoms once more. Each site is a random hollow of a cell. The film only relaxes about the defect, and isn't melted or annealed with it, so an impurity that was there during growth may be bonded otherwise. The search can move the defect by a bond or more, and to another place at each charge. Our plane-wave PAW DFT code relaxed each charge at fixed volume and spin, first in r²SCAN (500 eV) from distorted starts and from the neighbouring charges' structures, and then in HSE06 (450 eV) from the best of those, at Γ. Spin–orbit coupling and zero-point motion are left out. Charged cells have Kumagai and Oba's correction, and vertical levels that of Gake et al., both in our own code, with the film's dielectric constants from perturbation theory in r²SCAN, at Γ in one to three of its cells.", "known_error": "In our tests, mostly on vacancies, H and main-group guests in oxides and nitrides, a site's thermodynamic level in HSE06 moved by 0.05 eV in VASP at the same structures (root mean square), by 0.2 in a cell four times as large, and by 0.2 with 60% more starts, which moved a mean of six sites by 0.1. Most hardly moved, and a few by 1 eV or more. Those starts moved HSE06's vertical levels by 0.4 eV, and formation energies in both HSE06 and r²SCAN by 0.2, apart from two sites in Si₃N₄. Where we compared them, HSE06's gaps of such cells lay from about 1.5 eV under measured ones (SiO₂ and AlN) to about 1 over (Nb₂O₅), so whether a level near an edge is in a real film's gap isn't settled.", "check_against_measurements": "In HSE06, eleven vertical levels in amorphous oxides were 0.9 eV from measured absorption, photoemission and detrapping energies (root mean square), which misses our bar of 0.6, though an absorption also has the attraction that these leave out. The error in a change was 1.2 eV, against 2.1 for predicting none. HSE06's thermodynamic levels in two silicate glasses failed against redox potentials in melts: under 80% of pairs were in order, and changes were worse than predicting none. A melt compensates each charge and these cells don't, and the errors follow the defect's charge, by about 1 eV for each unit.", "definitions": "A level is the Fermi level at which two relaxed charges are equal in energy, whatever barrier lies between them. A vertical level keeps the atoms of its first charge, and has no attraction between electron and hole. Each method's edges are its own highest filled and lowest empty levels of the same cell with nothing added. They can be tail states, and they and the film's own traps can lie on the miscoordinated atoms that a fast quench leaves. U is the level at which a charge gains an electron less that at which it loses one. It is given only at sites where every carrier is on or beside the defect, and the spin on the Al changes in both steps with no bond between anions made or broken, so its mean needn't be the difference of the mean levels. A carrier counts as spread if under about half of it lies in a sphere of 15 atoms' volume. So small a cell can't hold a shallow, hydrogen-like state. A state with no unpaired electron is spin-restricted. Each method has its own state of each charge, which is the lowest that it found, except that one with a spread carrier has to be 0.7 eV lower to count, and one with a carrier trapped elsewhere 0.5 eV. Charges that weren't tried can be lower, as the film itself can trap further carriers. A bond is any contact within 0.45 Å of the covalent radii's sum that no third atom bridges at over 80°. Formation energies have the Fermi level at the method's own valence edge, and exchange atoms with fcc Al. They leave out what the glass itself gained, where undoing the defect shows a gain. If the Al held all the change, its formal valence would be the charge. An atom's spin or share is that in its Voronoi cell.", "charges_tried": ["+3", "+2", "+1"], "site": "1 of 6", "place_angstrom": [8.5, 5.74, 9.06], "the_host_cells_atoms_by_number_of_bonds_in_r2scan": {"Hf": {"5": 2, "6": 12, "7": 2, "8": 2}, "O": {"2": 36, "3": 31, "4": 5}, "Si": {"4": 17, "5": 1}}, "structure_before_relaxing_made_from_the_r2scan_host": {"lattice_angstrom": [[11.572, 0.355, 0.356], [0.357, 11.033, -0.283], [0.352, -0.285, 11.253]], "positions_angstrom": {"Hf1": [3.25, 3.2, 6.67], "Hf2": [8.77, 5.44, 6.01], "Hf3": [0.59, 6.2, 6.61], "Hf4": [2.67, 8.62, 6.15], "Hf5": [2.84, 6.57, 9.41], "Hf6": [0.67, 9.71, -0.12], "Hf7": [3.5, 2.41, 3.36], "Hf8": [0.32, 1.63, 1.77], "Hf9": [6.57, 3.13, 6.55], "Hf10": [3.47, 0.75, 0.31], "Hf11": [0.49, 3.52, 4.79], "Hf12": [5.27, 6.72, 6.67], "Hf13": [10.59, 7.65, 10.1], "Hf14": [1.68, 0.74, 9.2], "Hf15": [11.48, 4.37, 10.07], "Hf16": [1.31, 0.48, 5.88], "Hf17": [6.05, 4.79, 9.26], "Hf18": [9.54, 1.51, 6.75], "O19": [0.95, 11.45, 3.17], "O20": [2.25, 2.2, 5.0], "O21": [1.36, 9.3, 1.7], "O22": [9.23, 7.22, 6.86], "O23": [10.44, 0.63, 1.52], "O24": [2.72, 4.37, 1.02], "O25": [3.57, 7.61, -0.39], "O26": [12.03, 2.6, 9.55], "O27": [6.79, 7.86, 6.3], "O28": [2.51, 6.87, 7.48], "O29": [1.27, 7.74, 10.05], "O30": [8.77, 8.81, 4.76], "O31": [7.35, 1.3, 6.93], "O32": [4.82, 6.25, 8.56], "O33": [0.79, 5.78, 1.98], "O34": [4.19, 7.6, 5.08], "O35": [7.98, 6.93, 1.69], "O36": [8.7, 7.55, 10.51], "O37": [-0.24, 2.93, 3.08], "O38": [8.14, 6.01, 4.29], "O39": [10.87, 5.4, 5.78], "O40": [4.35, 8.7, 7.47], "O41": [11.38, 2.32, 6.17], "O42": [5.96, 10.83, 7.88], "O43": [2.33, 1.64, 7.45], "O44": [4.88, 3.63, 7.69], "O45": [1.59, -0.82, 7.57], "O46": [10.54, 9.04, 8.75], "O47": [7.94, 2.31, 10.97], "O48": [0.63, 8.27, 6.69], "O49": [7.37, 4.51, 2.29], "O50": [1.61, 0.21, 11.35], "O51": [9.88, 5.38, 2.55], "O52": [4.13, 5.16, 5.46], "O53": [1.75, 9.58, 4.54], "O54": [8.53, -0.8, 2.84], "O55": [9.13, 0.39, 5.13], "O56": [3.86, 10.68, 9.33], "O57": [8.26, 9.83, 7.06], "O58": [7.31, 3.33, 8.68], "O59": [2.26, 4.65, 9.83], "O60": [8.8, 3.46, 6.42], "O61": [4.78, 4.02, 10.45], "O62": [3.35, 6.24, 2.9], "O63": [3.01, 2.12, 10.37], "O64": [1.59, 4.37, 6.51], "O65": [11.44, 6.11, 8.83], "O66": [4.05, 9.95, 0.64], "O67": [9.31, 1.62, 8.73], "O68": [11.15, 5.99, 11.46], "O69": [11.04, 9.53, 3.81], "O70": [12.18, 10.65, 9.55], "O71": [4.76, 1.98, 5.74], "O72": [7.08, 1.96, 2.25], "O73": [11.33, 11.1, 6.94], "O74": [7.05, 5.64, 10.69], "O75": [2.15, 4.15, 3.54], "O76": [9.59, 4.01, 9.84], "O77": [5.38, 1.24, 0.36], "O78": [3.33, -0.32, 5.83], "O79": [6.33, 10.63, 5.29], "O80": [10.3, 9.41, 0.4], "O81": [6.86, 3.3, 4.59], "O82": [6.02, 8.14, 0.68], "O83": [4.99, 3.48, 2.77], "O84": [5.7, 8.91, 9.7], "O85": [4.37, 0.65, 3.6], "O86": [2.46, 1.77, 1.84], "O87": [7.9, 0.17, 0.53], "O88": [1.85, 6.72, 5.0], "O89": [11.48, 3.96, 0.87], "O90": [6.81, 5.27, 6.91], "Si91": [6.59, 3.31, 3.01], "Si92": [7.07, 10.86, 6.71], "Si93": [3.26, 3.67, 10.72], "Si94": [2.26, 5.2, 2.3], "Si95": [9.12, -0.37, 1.41], "Si96": [0.91, 9.81, 3.16], "Si97": [11.12, 5.43, 1.56], "Si98": [4.96, 9.76, 8.54], "Si99": [8.31, 8.41, 6.26], "Si100": [9.52, 10.05, 4.04], "Si101": [4.74, 8.7, -0.11], "Si102": [7.26, 7.19, 0.26], "Si103": [11.75, 9.94, 8.05], "Si104": [6.94, 1.49, 0.7], "Si105": [8.58, 2.77, 9.56], "Si106": [3.35, 6.29, 4.53], "Si107": [4.61, 0.39, 5.17], "Si108": [8.31, 5.74, 2.7], "Al109": [8.5, 5.74, 9.06]}}, "gap_in_hse06_ev": 5.88, "gap_in_r2scan_ev": 4.72, "levels": [{"charges": "+3/+2", "above_valence_edge_in_hse06_ev": 4.07, "below_conduction_edge_in_hse06_ev": 1.81, "above_valence_edge_in_r2scan_ev": 3.2}, {"charges": "+2/+1", "above_valence_edge_in_hse06_ev": 3.58, "below_conduction_edge_in_hse06_ev": 2.3, "above_valence_edge_in_r2scan_ev": 2.76}, {"charges": "+3/+1", "above_valence_edge_in_hse06_ev": 3.83, "below_conduction_edge_in_hse06_ev": 2.05, "above_valence_edge_in_r2scan_ev": 2.98}], "vertical_levels": [{"from_charge": "+2", "to_charge": "+3", "above_valence_edge_in_hse06_ev": 2.01, "below_conduction_edge_in_hse06_ev": 3.87}, {"from_charge": "+2", "to_charge": "+1", "above_valence_edge_in_hse06_ev": 5.35, "below_conduction_edge_in_hse06_ev": 0.53}, {"from_charge": "+1", "to_charge": "+2", "above_valence_edge_in_hse06_ev": 1.28, "below_conduction_edge_in_hse06_ev": 4.6}], "u_by_charge_in_hse06_ev": {"+2": -0.49}, "states_in_hse06": [{"charge": "+3", "unpaired_electrons": 0, "lowest_of_the_charges_tried_at_fermi_levels": "below 3.83 eV", "formation_energy_in_r2scan_ev": -8.19, "correction_included_in_hse06_ev": 1.77, "bonds_of_the_added_Al": "O at 1.72, O at 1.80, O at 1.85, O at 1.88 Å", "unpaired_electrons_tried_in_either_method": [0], "starts": {"HSE06": 1, "r²SCAN": 12}, "largest_force_ev_per_angstrom": 0.014, "relaxed_positions_of_atoms_that_moved_over_0.15_angstrom": {"Hf2": [8.66, 5.28, 5.87], "Hf3": [0.65, 6.03, 6.75], "Hf4": [2.55, 8.55, 6.25], "Hf5": [3.06, 6.43, 9.5], "Hf12": [5.15, 6.63, 6.57], "Hf13": [10.84, 7.44, 10.41], "Hf14": [1.66, 0.65, 9.07], "Hf15": [11.44, 4.22, 10.06], "Hf16": [1.56, 0.46, 5.67], "O19": [1.12, 11.41, 3.21], "O20": [2.39, 2.25, 4.94], "O22": [8.83, 7.24, 6.97], "O25": [3.56, 7.9, -0.48], "O27": [6.55, 7.74, 5.79], "O28": [2.57, 6.71, 7.58], "O29": [1.2, 7.61, 10.18], "O30": [8.81, 9.0, 4.8], "O31": [7.46, 1.18, 6.97], "O32": [4.99, 6.44, 8.54], "O33": [0.67, 5.65, 1.95], "O34": [4.0, 7.6, 5.1], "O35": [8.25, 7.05, 1.39], "O36": [8.61, 7.58, 10.09], "O38": [8.36, 6.36, 4.22], "O39": [10.8, 5.33, 5.91], "O41": [11.51, 2.18, 6.23], "O42": [5.85, 10.93, 7.81], "O45": [1.49, -0.7, 7.38], "O46": [10.31, 8.87, 8.84], "O47": [7.91, 2.47, 11.04], "O48": [0.62, 8.14, 6.97], "O49": [7.1, 4.99, 2.37], "O51": [9.72, 5.16, 2.52], "O55": [9.22, 0.54, 5.08], "O57": [7.91, 9.47, 7.21], "O59": [1.93, 4.67, 10.0], "O61": [4.32, 4.69, 10.21], "O62": [3.16, 6.32, 2.9], "O63": [3.13, 2.23, 10.31], "O66": [4.29, 10.11, 0.61], "O68": [11.0, 5.79, 11.53], "O70": [12.18, 10.45, 9.49], "O71": [4.98, 1.98, 5.79], "O72": [7.16, 2.35, 2.36], "O73": [10.86, 10.76, 7.05], "O77": [5.35, 1.53, 0.55], "O78": [3.46, -0.25, 5.65], "O81": [7.11, 3.79, 4.71], "O82": [6.09, 8.14, 0.52], "O83": [5.01, 3.7, 3.06], "O84": [5.81, 9.02, 9.59], "O85": [4.56, 0.83, 3.54], "O87": [7.88, 0.38, 0.67], "O88": [1.72, 6.67, 5.1], "O89": [11.42, 3.78, 0.88], "Si91": [6.61, 3.67, 3.15], "Si93": [3.1, 3.77, 10.74], "Si97": [11.02, 5.2, 1.62], "Si99": [8.02, 8.28, 5.93], "Si100": [9.59, 10.19, 4.03], "Si101": [4.83, 8.84, -0.19], "Si102": [7.3, 7.19, 0.07], "Si103": [11.53, 9.79, 8.11], "Si104": [6.94, 1.73, 0.86], "Si106": [3.2, 6.29, 4.52], "Si107": [4.78, 0.45, 5.08], "Si108": [8.33, 5.98, 2.63], "Al109": [8.72, 8.33, 8.46]}}, {"charge": "+2", "unpaired_electrons": 1, "carriers": "on or beside the defect", "formation_energy_in_r2scan_ev": -4.99, "correction_included_in_hse06_ev": 0.91, "bonds_of_the_added_Al": "O at 1.80, O at 1.88, O at 1.99, O at 2.23 Å", "atoms_with_most_spin": [{"atom": "Al109", "spin": 0.56}], "unpaired_electrons_tried_in_either_method": [1], "starts": {"HSE06": 1, "r²SCAN": 25}, "largest_force_ev_per_angstrom": 0.032, "relaxed_positions_of_atoms_that_moved_over_0.15_angstrom": {"Hf3": [0.64, 6.04, 6.76], "Hf4": [2.51, 8.54, 6.29], "Hf5": [3.05, 6.41, 9.51], "Hf7": [3.48, 2.54, 3.2], "Hf13": [10.83, 7.4, 10.4], "Hf14": [1.62, 0.59, 9.03], "Hf15": [11.46, 4.19, 10.08], "Hf16": [1.57, 0.46, 5.67], "O19": [1.14, 11.4, 3.18], "O22": [8.94, 7.27, 6.93], "O25": [3.58, 7.82, -0.43], "O26": [11.99, 2.45, 9.5], "O27": [6.64, 7.81, 5.79], "O28": [2.5, 6.76, 7.61], "O29": [1.25, 7.57, 10.18], "O30": [8.87, 8.81, 4.64], "O32": [4.94, 6.42, 8.5], "O34": [4.0, 7.65, 5.11], "O35": [8.12, 6.93, 1.58], "O36": [8.73, 7.43, 10.34], "O39": [10.85, 5.33, 5.91], "O41": [11.48, 2.16, 6.2], "O42": [5.9, 10.85, 7.74], "O45": [1.58, -0.7, 7.36], "O46": [10.16, 8.8, 8.88], "O48": [0.53, 8.14, 6.98], "O49": [7.28, 4.65, 2.31], "O50": [1.62, 0.16, 11.2], "O51": [9.83, 5.2, 2.62], "O57": [8.08, 9.63, 6.99], "O59": [1.93, 4.65, 10.02], "O61": [4.33, 4.68, 10.21], "O62": [3.2, 6.35, 2.91], "O63": [3.14, 2.23, 10.33], "O65": [11.35, 6.02, 8.93], "O66": [4.2, 10.07, 0.63], "O68": [10.98, 5.77, 11.55], "O70": [12.13, 10.37, 9.46], "O71": [4.91, 1.99, 5.8], "O73": [10.87, 10.78, 7.09], "O78": [3.45, -0.23, 5.57], "O79": [6.43, 10.67, 5.13], "O83": [5.0, 3.64, 2.82], "O84": [5.75, 9.05, 9.64], "O85": [4.53, 0.91, 3.49], "O88": [1.73, 6.68, 5.12], "O89": [11.44, 3.78, 0.9], "Si93": [3.12, 3.76, 10.75], "Si97": [11.06, 5.22, 1.63], "Si99": [8.12, 8.34, 5.94], "Si103": [11.35, 9.72, 8.15], "Si107": [4.76, 0.5, 5.02], "Al109": [8.48, 8.19, 8.64]}}, {"charge": "+1", "unpaired_electrons": 0, "carriers": "on or beside the defect", "lowest_of_the_charges_tried_at_fermi_levels": "above 3.83 eV", "formation_energy_in_r2scan_ev": -2.23, "correction_included_in_hse06_ev": 0.42, "bonds_of_the_added_Al": "O at 1.84, O at 1.91, O at 1.95, Hf at 3.10 Å", "unpaired_electrons_tried_in_either_method": [0, 2], "starts": {"HSE06": 1, "r²SCAN": 34}, "largest_force_ev_per_angstrom": 0.023, "relaxed_positions_of_atoms_that_moved_over_0.15_angstrom": {"Hf1": [3.08, 3.23, 6.65], "Hf2": [8.65, 5.54, 6.26], "Hf3": [0.31, 6.18, 6.65], "Hf4": [2.61, 8.52, 6.27], "Hf5": [2.98, 6.49, 9.44], "Hf6": [1.2, 9.45, -0.14], "Hf7": [3.53, 2.8, 3.36], "Hf9": [6.48, 3.1, 6.43], "Hf10": [3.58, 0.95, 0.35], "Hf12": [5.54, 7.06, 6.74], "Hf13": [10.72, 7.69, 10.28], "Hf17": [5.88, 4.8, 8.98], "O19": [1.14, 11.36, 3.21], "O21": [1.59, 9.2, 1.76], "O22": [9.81, 7.42, 6.59], "O23": [10.5, 0.84, 1.54], "O24": [2.7, 4.52, 1.02], "O25": [3.21, 8.33, -0.61], "O26": [12.01, 2.48, 9.82], "O27": [7.34, 7.67, 6.41], "O29": [1.22, 7.42, 10.08], "O30": [8.83, 8.87, 4.58], "O31": [7.41, 1.33, 6.76], "O32": [5.01, 6.58, 8.59], "O33": [0.69, 6.02, 1.79], "O34": [4.17, 7.19, 5.28], "O35": [7.66, 6.78, 1.8], "O36": [8.7, 7.16, 10.56], "O37": [-0.46, 2.73, 3.18], "O38": [7.99, 5.95, 4.43], "O39": [10.7, 5.26, 5.86], "O40": [4.53, 8.86, 7.33], "O42": [6.15, 10.89, 7.81], "O43": [2.18, 1.65, 7.44], "O44": [4.68, 3.73, 7.74], "O45": [1.81, -0.78, 7.47], "O46": [10.36, 9.03, 8.89], "O48": [0.65, 8.25, 6.94], "O49": [7.63, 4.3, 2.37], "O50": [1.82, 0.09, 11.32], "O51": [9.86, 5.61, 2.71], "O52": [3.71, 4.56, 5.01], "O53": [1.73, 9.4, 4.63], "O54": [8.64, -0.75, 2.69], "O55": [9.29, 0.39, 5.05], "O56": [3.99, 10.85, 9.27], "O57": [8.41, 9.92, 6.88], "O58": [7.14, 3.25, 8.71], "O59": [1.91, 4.64, 9.88], "O60": [8.63, 3.53, 6.39], "O61": [4.28, 4.85, 10.22], "O62": [3.15, 6.27, 2.98], "O63": [3.21, 2.3, 10.39], "O64": [1.39, 4.36, 6.62], "O65": [11.15, 6.08, 8.9], "O66": [4.34, 10.15, 0.71], "O68": [10.89, 5.91, 11.47], "O69": [11.12, 9.51, 3.65], "O70": [12.38, 10.39, 9.53], "O71": [4.74, 1.93, 6.0], "O72": [7.1, 1.81, 2.16], "O73": [11.28, 11.04, 7.09], "O74": [7.12, 5.38, 10.61], "O75": [1.76, 4.18, 3.35], "O76": [9.44, 4.12, 9.76], "O77": [5.52, 1.24, 0.14], "O78": [3.32, -0.25, 5.52], "O80": [10.62, 9.5, 0.44], "O81": [6.64, 3.12, 4.49], "O82": [5.76, 7.86, 0.43], "O83": [5.09, 3.55, 2.44], "O84": [5.79, 9.06, 9.64], "O85": [4.51, 1.09, 3.6], "O86": [2.52, 1.91, 1.86], "O87": [8.09, 0.14, 0.39], "O88": [1.75, 6.62, 5.17], "O89": [11.42, 4.04, 1.0], "O90": [6.47, 5.2, 6.76], "Si91": [6.61, 3.18, 2.89], "Si92": [7.15, 10.89, 6.56], "Si93": [3.1, 3.85, 10.72], "Si94": [2.06, 5.33, 2.25], "Si95": [9.34, -0.28, 1.33], "Si96": [1.04, 9.72, 3.18], "Si97": [10.99, 5.52, 1.61], "Si98": [5.07, 9.92, 8.48], "Si99": [8.71, 8.51, 6.13], "Si100": [9.63, 10.09, 3.88], "Si101": [4.72, 8.91, -0.21], "Si102": [7.09, 6.96, 0.31], "Si103": [11.56, 9.86, 8.17], "Si104": [7.06, 1.41, 0.6], "Si106": [3.18, 6.05, 4.6], "Si107": [4.64, 0.53, 5.1], "Si108": [8.25, 5.69, 2.87], "Al109": [8.57, 5.7, 9.35]}}]}